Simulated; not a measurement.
{"formula": "Y2AuGe2", "space_group": "P4/mbm", "property": "Bader charges", "method": {"name": "r²SCAN, with Bader's analysis of the density", "program": "our DFT code", "known_error": "In our tests on over 100 crystals, our DFT code's and VASP's mean charges of an element differed by 0.01 e in the median, and by about 0.3 e at most, in perchlorates, where our DFT code's match a calculation with all the electrons."}, "notes": ["A Bader charge is not an oxidation state: in a salt it's usually smaller, and in an alloy it also counts how the atoms share the space.", "Our own script averages the atoms' charges, and gives any maximum of the density on a bond between two like atoms of a non-metal or metalloid to those atoms.", "Electrons between the atoms, as in an electride, count as an atom's unless the density has a maximum there.", "The values leave out spin–orbit coupling."], "structure": {"cell": {"a": 7.064, "c": 4.272}, "sites": [["Y", "4g", 0.1756, 0.6756, 0], ["Au", "2b", 0, 0, 0.5], ["Ge", "4h", 0.3728, 0.8728, 0.5]], "relaxed_in": "r²SCAN", "starting_structure": "a calculated one from the Alexandria database"}, "values": {"mean_charges_e": {"Y": 1.64, "Au": -1.16, "Ge": -1.06}, "mean_basin_volumes_Å3": {"Y": 16.0, "Au": 28.3, "Ge": 23.2}}, "ground_state": {"method": "r²SCAN", "program": "our DFT code", "energy_above_hull_meV_per_atom": 62, "magnetic_order": "none"}, "run_times": {"this_property": ["Our DFT code, r²SCAN single point with Bader charges (10 atoms, 400 k-points): 25 s on 4 vCPUs (Intel Xeon)."]}}